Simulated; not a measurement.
{"formula": "Na2CuZnF6", "space_group": "P2_1/c", "property": "magnetic ground state among collinear orders", "method": {"name": "r²SCAN", "program": "dft", "known_error": "On insulators without a U in our tests, it told rightly whether a magnet has a net moment or is an antiferromagnet in 124 of 135, missed measured ordered moments by 0.4 μB on average, and gave an order to 9 of 22 that really have none. Its competing phases and elements may have used any of our builds. Put on one zero, their energies agreed within 0.13 meV per atom in nine of ten, but about one magnetic run in fifty ended in another state."}, "notes": ["The moments are spins alone, and a site's is that within a sphere whose radius is about 0.4 of its atom's shortest bond.", "A label such as F1 counts that element's sites, in the structure's order."], "caution": "Some of these results are doubtful; see the notes after them.", "values": {"magnetic_order": "ferromagnetic", "kind_of_order_is_decided_in_this_method": false, "net_moment_μB_per_formula_unit": 1.0, "magnetisation_T": 0.1, "site_moments_μB": {"Cu": 0.78, "F1": 0.05, "F3": 0.04}, "list_of_orders": [{"order": "spins opposed in none of the Cu–Cu pairs at 5.37 Å, half at 5.41 Å and none at 5.70 Å", "energy_meV_per_magnetic_atom": 0.0}, {"order": "spins opposed in all of the Cu–Cu pairs at 5.37 Å, none at 5.41 Å and none at 5.70 Å", "energy_meV_per_magnetic_atom": 0.0}, {"order": "parallel spins", "energy_meV_per_magnetic_atom": 0}, {"order": "spins opposed in all of the Cu–Cu pairs at 5.37 Å, all at 5.41 Å and none at 5.70 Å", "energy_meV_per_magnetic_atom": 0.1}]}, "structure": {"cell": {"a": 5.367, "b": 5.701, "c": 9.198, "beta": 124.67}, "sites": [["Na", "4e", 0.2741, 0.0693, 0.7552], ["Cu", "2a", 0, 0, 0], ["Zn", "2d", 0.5, 0, 0.5], ["F", "4e", 0.1311, 0.036, 0.24], ["F", "4e", 0.2684, 0.6807, 0.0619], ["F", "4e", 0.3483, 0.1905, 0.0484]], "relaxed_in": "r²SCAN", "starting_structure": "a calculated one from the Alexandria database"}, "ground_state": {"method": "r²SCAN", "program": "dft", "energy_above_hull_meV_per_atom": 14}, "notes_on_the_results": {"notes": ["By their coarse meshes of k-points, the list's energies can be several meV off.", "The lowest orders that were compared lie within 1 meV per magnetic atom of each other, so in this method the crystal would order only below about 10 K, if at all, unless other pairs of spins couple more strongly.", "The magnetic order is undecided, since the lowest states are too close to rank with confidence. One of them has opposed spins and no net moment, and the values are for another.", "This is the lowest state found from nine collinear starts. The list's distances and energies, per Cu, are from rougher runs with fewer k-points, on the structure relaxed from parallel spins. With the full k-points, and relaxed only where that promised a gain, the best other state lies within 0.1 meV per Cu of it. The gap depends on the order: in r²SCAN and on the same k-points, another state, with opposed spins and no net moment, has a gap that is 0.07 eV wider. In the rougher runs, an opposed order at +0.6 meV per Cu has a gap in r²SCAN that is 0.20 eV wider than parallel spins'. The list leaves out further states, from +0.2 up.", "Without a U, the gap in r²SCAN of a compound with moments on an open d shell can be several times too narrow."]}}